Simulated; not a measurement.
{"formula": "Zn(N3)2", "space_group": "C2", "property": "infrared spectrum", "method": {"name": "r²SCAN, from the harmonic vibrations at Γ and the Born charges", "program": "dft", "known_error": "In our tests of r²SCAN on 200 measured infrared and Raman lines of 41 crystals, half of the frequencies were within 1.6% and nine in ten within 7%, soft ones worst, but no intensity was compared with a measurement."}, "notes": ["By symmetry, the optical modes are 18A + 21B, seen in both Raman and infrared spectra.", "Only a few kinds of bond are examined in naming a mode's motion, so it may also stretch others.", "The lines are at their harmonic, transverse frequencies. Stability away from Γ wasn't calculated. Intensities are areas, averaged over directions and for a mole of the formula as it's written. A relative one has the largest as 100. Brackets give the direction of the field that is absorbed. Only the main shares of the kinetic energy are given.", "The remaining notes are on the crystal's structure and ground state.", "r²SCAN makes azides too stable beside N₂. So an azide can seem stable though the real one would release energy by giving off N₂.", "The gap in r²SCAN is typically 20 to 30% too narrow, by our tests."], "values": {"infrared_active_lines": 39, "strongest_line_cm-1": 2223, "its_intensity_km_per_mol": 1691, "total_intensity_km_per_mol": 4184, "highest_polar_longitudinal_frequency_cm-1": 2291, "lines": [{"frequency_cm-1": 54, "symmetry": "B (⊥ b)", "relative_intensity": 0, "raman_active": true, "kinetic_energy": "N 91%", "motion": "shifts N₃ groups"}, {"frequency_cm-1": 72, "symmetry": "B (⊥ b)", "relative_intensity": 0, "raman_active": true, "kinetic_energy": "N 87%", "motion": "shifts N₃ groups"}, {"frequency_cm-1": 86, "symmetry": "A (∥ b)", "relative_intensity": 0, "raman_active": true, "kinetic_energy": "N 96%", "motion": "shifts N₃ groups"}, {"frequency_cm-1": 98, "symmetry": "B (⊥ b)", "relative_intensity": 0, "raman_active": true, "kinetic_energy": "N 77%, Zn 23%"}, {"frequency_cm-1": 105, "symmetry": "A (∥ b)", "relative_intensity": 0, "raman_active": true, "kinetic_energy": "N 76%, Zn 24%"}, {"frequency_cm-1": 119, "symmetry": "B (⊥ b)", "relative_intensity": 0, "raman_active": true, "kinetic_energy": "N 91%", "motion": "shifts N₃ groups"}, {"frequency_cm-1": 131, "symmetry": "A (∥ b)", "relative_intensity": 0, "raman_active": true, "kinetic_energy": "N 71%, Zn 29%"}, {"frequency_cm-1": 135, "symmetry": "B (⊥ b)", "relative_intensity": 0, "raman_active": true, "kinetic_energy": "N 75%, Zn 25%"}, {"frequency_cm-1": 150, "symmetry": "A (∥ b)", "relative_intensity": 0, "raman_active": true, "kinetic_energy": "N 53%, Zn 47%"}, {"frequency_cm-1": 163, "symmetry": "A (∥ b)", "relative_intensity": 2, "raman_active": true, "kinetic_energy": "Zn 55%, N 45%"}, {"frequency_cm-1": 166, "symmetry": "B (⊥ b)", "relative_intensity": 0, "raman_active": true, "kinetic_energy": "N 94%", "motion": "turns N₃ groups"}, {"frequency_cm-1": 180, "symmetry": "B (⊥ b)", "relative_intensity": 1, "raman_active": true, "kinetic_energy": "N 58%, Zn 42%"}, {"frequency_cm-1": 184, "symmetry": "A (∥ b)", "relative_intensity": 0, "raman_active": true, "kinetic_energy": "N 99%", "motion": "turns N₃ groups"}, {"frequency_cm-1": 188, "symmetry": "B (⊥ b)", "relative_intensity": 2, "raman_active": true, "kinetic_energy": "N 95%", "motion": "turns N₃ groups"}, {"frequency_cm-1": 225, "symmetry": "A (∥ b)", "relative_intensity": 1, "raman_active": true, "kinetic_energy": "N 92%", "motion": "shifts N₃ groups"}, {"frequency_cm-1": 231, "symmetry": "B (⊥ b)", "relative_intensity": 0, "raman_active": true, "kinetic_energy": "N 94%", "motion": "turns N₃ groups"}, {"frequency_cm-1": 254, "symmetry": "A (∥ b)", "relative_intensity": 0, "raman_active": true, "kinetic_energy": "N 70%, Zn 30%", "motion": "shifts N₃ groups"}, {"frequency_cm-1": 279, "symmetry": "B (⊥ b)", "relative_intensity": 5, "raman_active": true, "kinetic_energy": "N 56%, Zn 44%"}, {"frequency_cm-1": 290, "symmetry": "A (∥ b)", "relative_intensity": 3, "raman_active": true, "kinetic_energy": "N 54%, Zn 46%"}, {"frequency_cm-1": 370, "symmetry": "B (⊥ b)", "relative_intensity": 6, "raman_active": true, "kinetic_energy": "N 86%", "motion": "stretches Zn–N"}, {"frequency_cm-1": 422, "symmetry": "B (⊥ b)", "relative_intensity": 3, "raman_active": true, "kinetic_energy": "N 87%", "motion": "stretches Zn–N"}, {"frequency_cm-1": 423, "symmetry": "A (∥ b)", "relative_intensity": 3, "raman_active": true, "kinetic_energy": "N 89%", "motion": "stretches Zn–N"}, {"frequency_cm-1": 459, "symmetry": "B (⊥ b)", "relative_intensity": 0, "raman_active": true, "kinetic_energy": "N 99%", "motion": "stretches Zn–N"}, {"frequency_cm-1": 598, "symmetry": "B (⊥ b)", "relative_intensity": 0, "raman_active": true, "kinetic_energy": "N 100%", "motion": "bends N₃ groups"}, {"frequency_cm-1": 599, "symmetry": "B (⊥ b)", "relative_intensity": 0, "raman_active": true, "kinetic_energy": "N 100%", "motion": "bends N₃ groups"}, {"frequency_cm-1": 599, "symmetry": "A (∥ b)", "relative_intensity": 0, "raman_active": true, "kinetic_energy": "N 100%", "motion": "bends N₃ groups"}, {"frequency_cm-1": 616, "symmetry": "B (⊥ b)", "relative_intensity": 0, "raman_active": true, "kinetic_energy": "N 100%", "motion": "turns N₃ groups"}, {"frequency_cm-1": 639, "symmetry": "A (∥ b)", "relative_intensity": 0, "raman_active": true, "kinetic_energy": "N 100%", "motion": "bends N₃ groups"}, {"frequency_cm-1": 707, "symmetry": "B (⊥ b)", "relative_intensity": 1, "raman_active": true, "kinetic_energy": "N 99%", "motion": "bends N₃ groups"}, {"frequency_cm-1": 713, "symmetry": "A (∥ b)", "relative_intensity": 1, "raman_active": true, "kinetic_energy": "N 99%", "motion": "bends N₃ groups"}, {"frequency_cm-1": 721, "symmetry": "B (⊥ b)", "relative_intensity": 0, "raman_active": true, "kinetic_energy": "N 99%", "motion": "bends N₃ groups"}, {"frequency_cm-1": 1309, "symmetry": "A (∥ b)", "relative_intensity": 6, "raman_active": true, "kinetic_energy": "N 100%", "motion": "stretches N–N"}, {"frequency_cm-1": 1326, "symmetry": "B (⊥ b)", "relative_intensity": 12, "raman_active": true, "kinetic_energy": "N 100%", "motion": "stretches N–N"}, {"frequency_cm-1": 1333, "symmetry": "A (∥ b)", "relative_intensity": 0, "raman_active": true, "kinetic_energy": "N 100%", "motion": "stretches N–N symmetrically"}, {"frequency_cm-1": 1452, "symmetry": "A (∥ b)", "relative_intensity": 0, "raman_active": true, "kinetic_energy": "N 100%", "motion": "stretches N–N symmetrically"}, {"frequency_cm-1": 2179, "symmetry": "B (⊥ b)", "relative_intensity": 55, "raman_active": true, "kinetic_energy": "N 100%", "motion": "stretches N–N antisymmetrically"}, {"frequency_cm-1": 2208, "symmetry": "A (∥ b)", "relative_intensity": 38, "raman_active": true, "kinetic_energy": "N 100%", "motion": "stretches N–N antisymmetrically"}, {"frequency_cm-1": 2223, "symmetry": "B (⊥ b)", "relative_intensity": 100, "raman_active": true, "kinetic_energy": "N 100%", "motion": "stretches N–N antisymmetrically"}, {"frequency_cm-1": 2230, "symmetry": "A (∥ b)", "relative_intensity": 1, "raman_active": true, "kinetic_energy": "N 100%", "motion": "stretches N–N antisymmetrically"}]}, "structure": {"cell": {"a": 10.97, "b": 5.635, "c": 7.185, "beta": 117.37}, "sites": [["Zn", "4c", 0.1412, 0, 0.931], ["N", "2a", 0, 0.4399, 0], ["N", "2a", 0, 0.641, 0], ["N", "2a", 0, 0.8579, 0], ["N", "2b", 0, 0.1806, 0.5], ["N", "4c", 0.0848, 0.1899, 0.6738], ["N", "4c", 0.1555, 0.6727, 0.4965], ["N", "4c", 0.1875, 0.6871, 0.6706], ["N", "4c", 0.2191, 0.7072, 0.856]], "relaxed_in": "r²SCAN", "starting_structure": "a calculated one from the Materials Cloud three-dimensional crystals database, as copied in the data set Massive Atomic Diversity"}, "ground_state": {"method": "r²SCAN", "program": "dft", "energy_above_hull_meV_per_atom": 415, "magnetic_order": "none"}, "notes_on_the_results": {"notes": ["The Born charges, as means over directions and each element's atoms, are 2.26 for Zn and −0.38 for N. A line's dipole needn't follow from the mean Born charges, since their principal values run from 1.87 to 2.72 for Zn and from −3.01 to 4.13 for N."]}, "run_times": {"this_property": ["r²SCAN DFPT Γ-point phonons, permittivity and Born charges with their ground state (14 atoms, 48 k-points, further k-points of its own for the field's response): 36 s on 16 vCPUs (AMD EPYC)."]}}